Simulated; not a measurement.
{"formula": "CsF", "space_group": "Fm-3m", "property": "the thermal expansion, the Grüneisen parameter, and the volume and bulk modulus when warm", "method": {"name": "quasi-harmonic phonons, starting from the crystal as relaxed in r²SCAN", "program": "The DFT code; the learned potential PET-OMAD; the learned potential PET-MAD; the learned potential PET-OMat", "settings": {"functional": "r2SCAN", "axes": false}, "run_in": "r²SCAN", "by_quantity": ["bulk modulus: r²SCAN, Reuss's bound at 300 K", "Grüneisen parameter, linear thermal expansion: r²SCAN, quasi-harmonic to first order, at 300 K", "heat capacity: r²SCAN, quasi-harmonic to first order, at constant pressure, with the electrons' part, if any, at 300 K"], "in_general": "Phonons at a few wavevectors are calculated with the crystal pulled and pushed, after relaxing it in the chosen functional. Grüneisen's relation gives the expansion, at the volume of 0 K. Further anharmonicity and magnetic disorder are left out. For 50 simple crystals at 300 K, PBEsol and r²SCAN were typically 5–10% off measurement, and one time in ten a quarter off (Adachi, 2009; Corruccini and Gniewek, 1961; others). The DFT code gives the forces and stresses. Our own scripts take the compliance and the phonons by finite differences, and sum over the modes. Learned potentials, on structures that they relaxed, usually guide the choice of wavevectors and swelling.", "caveats": ["Learned potentials only chose its wavevectors and screened its stability.", "Here the full approximation takes each frequency as a straight line in the strain. In our test on seven cubic crystals, a fifth to a third of its rise over the first-order value came from that simplification.", "This first-order formula was chosen here over the full quasi-harmonic one because it matched measured expansions better, and this crystal may have been among those compared."]}, "caution": "Some of these results are doubtful; see the notes after them.", "structure": {"cell": {"a": 6.012}, "sites": [["Cs", "4a", 0, 0, 0], ["F", "4b", 0.5, 0.5, 0.5]], "relaxed_in": "r²SCAN", "starting_structure": "a measured one from the Crystallography Open Database"}, "values": {"mean_linear_thermal_expansion_at_300_K_by_r²SCAN_in_10⁻⁶/K": 33.7, "mean_linear_thermal_expansion_from_300_to_1000_K_by_r²SCAN_in_10⁻⁶/K": null, "mean_Grüneisen_parameter_at_300_K_by_r²SCAN": 1.71, "thermal_pressure_coefficient_at_300_K_by_r²SCAN_in_MPa/K": 2.52, "Reuss_bulk_modulus_at_300_K_by_r²SCAN_in_GPa": "22.3 (and 25.9 at 0 K without vibrations)", "heat_capacity_at_constant_pressure_at_300_K_by_r²SCAN_in_J/(K·mol_of_atoms)": 25.6, "volume_at_300_K_with_vibrations_by_r²SCAN_in_Å³_per_atom": "28.04 (and 27.16 without them)", "mean_linear_thermal_expansion_at_300_K_in_the_full_quasi-harmonic_approximation_by_r²SCAN_in_10⁻⁶/K": null, "share_of_the_positive_part_of_the_expansion_at_300_K_that_modes_with_a_negative_Grüneisen_parameter_cancel_by_r²SCAN_in_%": 4}, "notes_on_the_results": {"notes": ["Thermal expansion, quasi-harmonic to first order, in the DFT code with r²SCAN. The phonons are frozen waves at 12 special wavevectors, in supercells of up to 12 atoms, with the crystal pulled and pushed by up to 0.8%. The wavevectors were chosen by the learned potentials PET-OMAD and PET-MAD, which give 39.6 and 28.9 × 10⁻⁶/K for the mean coefficient, on structures that the potentials relaxed and DFT didn't. In our tests such a set typically missed a denser one's mean coefficient by 1%, and one time in ten by 4%.", "At 300 K the mean linear coefficient is 33.7 × 10⁻⁶/K. The mean coefficient is 27.2 at 100 K, 32.5 at 200 K, 34.1 at 400 K and 34.3 at 500 K. By 700 K its mean length has changed by over 1.7%, beyond which this first-order theory isn't trusted. At face value, and if the crystal stays solid, it gives 34.5 at 700 K, 34.6 at 1000 K, 34.6 at 1300 K and an average of 34.4 from 300 to 1000 K, which isn't counted as a result. The modes and the stiffness are kept as at 0 K, so a real crystal's coefficient usually rises further when hot.", "At 300 K the coefficient is the mean Grüneisen parameter, 1.71, times the heat capacity, 1.47 J/(K cm³), over three times the bulk modulus, 24.9 GPa by Reuss's bound, all at the volume that zero-point motion gives at 0 K. The first two multiply to the thermal pressure coefficient, by which the pressure rises at fixed volume: 2.52 MPa/K. The full quasi-harmonic approximation, which lets the crystal soften as it swells, gives 44.6 × 10⁻⁶/K, which differs by over 15%, and so isn't counted as a result. In our test on alkali halides it was, in PBEsol, 30 to 60% above measurement, and in r²SCAN 10 to 25%, while the first-order value was within 10% in both. Here the full approximation takes each frequency as a straight line in the strain. In our test on seven cubic crystals, a fifth to a third of its rise over the first-order value came from that simplification.", "The lower half of the modes, at 55 cm⁻¹ on average and with 95% of their kinetic energy on Cs, have a Grüneisen parameter of 1.14, and add 11.5 × 10⁻⁶/K to the mean coefficient. For the upper half (152 cm⁻¹, 95% on F) those are 2.30 and 22.2. In our test, a finer set of wavevectors typically moved such a parameter by under 0.1, but by up to 0.4, and a frequency by up to 6%. Modes with a negative Grüneisen parameter cancel 4% of what the rest adds.", "Zero-point motion changes the static crystal's volume by +0.85%, and warming to 300 K by a further +2.38%, which makes 28.04 Å³ per atom. That takes the bulk modulus from the static crystal's 25.9 GPa to 22.3. The heat capacity at 300 K is 24.3 J/(K·mol of atoms) at constant volume, and 25.6 at constant pressure.", "The calculated modes' frequencies follow, in cm⁻¹ at the volume of 0 K, with each one's Grüneisen parameter under an even pressure in brackets. At q = (1/6, 1/6, 1/6), which stands for 3.7% of the zone: 2 × 26 (2.43), 42 (1.48), 2 × 126 (2.88), 233 (1.21). At L, which stands for 1.9% of the zone: 2 × 48 (2.69), 90 (1.41), 2 × 140 (2.50), 222 (1.26). At q = (1/3, 0, 0), which stands for 3.7% of the zone: 2 × 22 (−1.05), 54 (2.67), 2 × 123 (3.00), 219 (1.20). At q = (1/2, 1/6, 1/6), which stands for 11.1% of the zone: 37 (0.74), 43 (1.46), 71 (1.93), 128 (2.84), 132 (2.72), 207 (1.26). At q = (2/3, 1/3, 1/3), which stands for 14.8% of the zone: 47 (1.99), 55 (2.16), 83 (1.17), 136 (2.59), 138 (2.52), 201 (1.35). At q = (1/2, 1/2, 1/6), which stands for 11.1% of the zone: 48 (2.71), 50 (0.86), 81 (1.52), 133 (2.68), 139 (2.51), 208 (1.32). At q = (1/3, 1/3, 0), which stands for 7.4% of the zone: 33 (−0.77), 40 (3.08), 65 (1.89), 126 (2.93), 134 (2.64), 221 (1.24). At q = (5/6, 1/6, 1/6), which stands for 11.1% of the zone: 44 (0.05), 55 (0.66), 74 (0.68), 129 (2.83), 133 (2.60), 155 (1.83). At X, which stands for 1.9% of the zone: 2 × 40 (−1.54), 74 (−0.07), 2 × 125 (2.98), 134 (2.32). At q = (2/3, 1/3, 0), which stands for 14.8% of the zone: 47 (−0.73), 51 (2.17), 76 (1.55), 128 (2.83), 136 (2.56), 185 (1.44). At q = (5/6, 1/2, 1/6), which stands for 11.1% of the zone: 52 (1.42), 60 (0.71), 74 (0.91), 133 (2.60), 134 (2.58), 176 (1.64). At q = (1, 1/3, 0), which stands for 7.4% of the zone: 52 (−0.82), 58 (1.67), 68 (−0.23), 128 (2.80), 133 (2.47), 154 (2.12). Here q is in the reciprocal axes of the conventional cell.", "In DFT the crystal is stable at the wavevectors that were calculated, near the volume that zero-point motion gives it, and hasn't been tested elsewhere. It is stable throughout the zone in the learned potentials PET-OMAD, PET-MAD and PET-OMat, on structures that the potentials relaxed and DFT didn't. Left out are defects, melting and other changes of phase, and any anharmonicity beyond the modes' shift with strain."], "on_the_method": {"caveats": ["The wavevectors were chosen by the learned potentials PET-OMAD and PET-MAD, which give 39.6 and 28.9 × 10⁻⁶/K for the mean coefficient, on structures that the potentials relaxed and DFT didn't. In our tests such a set typically missed a denser one's mean coefficient by 1%, and one time in ten by 4%.", "The full quasi-harmonic approximation, which lets the crystal soften as it swells and here, as a simplification, takes each frequency as a straight line in the strain, gives 44.6 × 10⁻⁶/K, which differs by over 15%, and so isn't counted as a result. In our test on alkali halides it was, in PBEsol, 30 to 60% above measurement, and in r²SCAN 10 to 25%, while the first-order value was within 10% in both.", "For the upper half (152 cm⁻¹, 95% on F) those are 2.30 and 22.2. In our test, a finer set of wavevectors typically moved such a parameter by under 0.1, but by up to 0.4, and a frequency by up to 6%."]}}, "run_times": {"this_calculation": ["The learned potential PET-OMAD, relaxation, and quasi-harmonic phonons in supercells (2-atom unit cell): 37 s on 4 vCPUs (AMD EPYC).", "The learned potential PET-MAD, relaxation, and quasi-harmonic phonons in supercells (2-atom unit cell): 40 s on 4 vCPUs (AMD EPYC).", "The learned potential PET-OMat, relaxation, and quasi-harmonic phonons in supercells (2-atom unit cell): 38 s on 4 vCPUs (AMD EPYC).", "r²SCAN single point, 44 runs: from 1 s (2 atoms, 432 k-points) to 85 s (12 atoms, 3×3×3 k-mesh) on 4 vCPUs, summing to 21 min.", "Together these used 92 vCPU-minutes."]}}